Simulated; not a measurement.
{"formula": "FrAmSe4", "space_group": "P4/nbm", "property": "electric field gradients and quadrupole couplings", "method": {"name": "r²SCAN+rVV10", "program": "dft", "known_error": "In our tests on 74 crystals, none a known magnet or with a U, 83 quadrupole couplings lay typically 10% from the measured ones, but small ones can be far off, and in four salts with nearly degenerate d orbitals Fe's Mössbauer splittings were mostly 1.6 to 3 times too large."}, "notes": ["The gradients are for atoms at rest. Vzz is the tensor's principal value of largest size.", "Spin–orbit coupling is left out, which can move the gradients at and beside Am. In our tests it moved some heavy elements' by next to nothing, and Bi's in Bi₂Se₃ by over half.", "We haven't compared a gradient at Fr with measurement, so the known error doesn't cover it.", "The gradients are those of the magnetic state, whose order, uneven filling of the orbitals or slight distortion can give a site a gradient or an asymmetry that the structure's symmetry forbids. Where it makes a site's atoms differ, the largest is given.", "The remaining notes are on the crystal's structure and ground state.", "Nearly all the compounds of Am and Fr from which the hull is built are copies of like elements' compounds, so a missing competing phase is likelier than usual.", "A partly filled 5f shell has several states in r²SCAN, and a calculation can end in one that is up to 0.1 eV per atom above the lowest, with another gap and another ranking of the magnetic orders. In our tests against measurement, r²SCAN bound trivalent americium too weakly, by about 0.8 eV for each Am atom, and tetravalent by 0.4. So it can make americium divalent where it really isn't.", "The ground state's moments on americium are the spins alone, without the orbital moments that spin–orbit coupling brings. In trivalent americium, the usual kind, the orbital moment cancels the spin, so americium may really have no moment.", "r²SCAN puts the filled 5f levels of americium too high and the empty ones too low, which can close a gap, and then makes its magnetic order unreliable.", "r²SCAN+rVV10 can give a metal moments that are too large, or that the real one lacks, and can choose the wrong order."], "caution": "Some of these results are doubtful; see the notes after them.", "values": {"sites": {"Fr": {"Vzz_1e21_V_per_m2": -28.3, "asymmetry": 0.0, "Vzz_axis": "along c"}, "Am": {"Vzz_1e21_V_per_m2": null}, "Se": {"Vzz_1e21_V_per_m2": 51.5, "asymmetry": 0.28}}}, "structure": {"origin_choice": 2, "cell": {"a": 6.299, "c": 9.239}, "sites": [["Fr", "2a", 0.25, 0.25, 0], ["Am", "2b", 0.25, 0.25, 0.5], ["Se", "8m", 0.1159, 0.8841, 0.3072]], "relaxed_in": "r²SCAN+rVV10", "starting_structure": "a guess, made by putting other elements into another crystal's structure, with its cell estimated from like compounds, by learned potentials and a fit to DFT's volumes"}, "ground_state": {"method": "r²SCAN+rVV10", "program": "dft", "energy_above_hull_meV_per_atom": 2, "magnetic_order": "ferromagnetic", "kind_of_order_is_decided_in_this_method": false}, "notes_on_the_results": {"notes": ["In 10²¹ V/m², Vzz comes out as +1.88 (asymmetry 0.00) at Am. That isn't given as a value, since the f shell may be partly filled, and this calculation can't be relied on for which of its orbitals are filled.", "At Se, a coarser mesh of k-points may change the gradient by up to a quarter, or by 0.04 × 10²¹ V/m² where it is small.", "The remaining notes are on the crystal's structure and ground state.", "The magnetic order is undecided, since the lowest states are too close to rank with confidence.", "Spin–orbit coupling takes the ground state's density of states at the Fermi level from 0.39 to 0.56 per eV per atom. So large a change may come from a sharp peak, and is then unreliable."]}, "run_times": {"this_property": ["r²SCAN+rVV10 single point with electric field gradients, 2 runs (12 atoms, spin-polarised): 57 s (256 k-points) and 87 s (490 k-points) on 16 vCPUs (Intel Xeon)."]}}